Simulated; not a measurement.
{"formula": "LaYMn2Si2", "space_group": "P4mm", "property": "orbital make-up of the electronic states", "method": {"name": "r²SCAN, with Löwdin's projections of the states", "program": "our DFT code", "known_error": "In our tests on 61 crystals, our DFT code and VASP agreed within 0.05 eV on a centre and 1 point on a share nine times in ten, but another choice of orbitals often changes a share by 10 to 60% of itself, and typically moves a centre by 0.1 eV, or by 0.3 for an early metal's d and 0.7 for a metal's p."}, "notes": ["Our DFT code projects the states on free atoms' orbitals, made orthogonal by Löwdin's method, and our own script averages over energy, so counts and shares are approximate.", "A shell's centre is the mean energy of the middle 80% of its filled states, over all its element's atoms, and its marks are the means around their 10% and 90% points. Its count includes its share of the bonds, so a formally empty shell has one too.", "Energies are from the Fermi level, and states are counted down to −12 eV, or −17 for La 5d, Y 4d and Si 3p. A shell may have gaps between its marks, so its centre is a mean and needn't be a level. Weight in a distant band can pull a mark far out, and the centre too.", "Densities of states are of both spins, and are converged to about 5%, except beside narrow peaks and in dips. Those at the Fermi level are averaged over about 0.1 eV, so beside a steep edge they take in its tail.", "The rest of the states lies in shells that aren't named, such as most elements' outer s, or in no orbital, as between the atoms. Most metals' empty p shells aren't projected on, so their neighbours' counts and shares take in part of that weight.", "The d shells of La and Y are wide enough to take in part of the neighbours' states, so their weight in the filled states and at the Fermi level can be too high.", "The f shell of La is empty in the free atom, so its count is mixed in from other states, and its weight in the filled states and at the Fermi level depends much on the projection.", "The remaining notes are on the crystal's structure and ground state.", "r²SCAN can give a metal moments that are too large, or that the real one lacks, and can choose the wrong order.", "r²SCAN's large moments on Mn made several metals' volumes over 5% too large in our tests."], "structure": {"cell": {"a": 4.111, "c": 7.377}, "sites": [["La", "1a", 0, 0, 0], ["Y", "1b", 0.5, 0.5, 0.3281], ["Mn", "2c", 0.5, 0, 0.654], ["Si", "1a", 0, 0, 0.4464], ["Si", "1b", 0.5, 0.5, 0.8578]], "relaxed_in": "r²SCAN", "starting_structure": "a calculated one from the Alexandria database"}, "values": {"filled_shells": {"La 5d": {"electrons_per_atom": 2.4, "centre_eV": -2.17, "lower_mark_eV": -6.4, "upper_mark_eV": -0.4}, "La 4f": {"electrons_per_atom": 0.2, "centre_eV": -1.75, "lower_mark_eV": -4.7, "upper_mark_eV": -0.3}, "Y 4d": {"electrons_per_atom": 2.0, "centre_eV": -2.2, "lower_mark_eV": -6.4, "upper_mark_eV": -0.4}, "Mn 3d": {"electrons_per_atom": 5.6, "centre_eV": -3.36, "lower_mark_eV": -4.5, "upper_mark_eV": -1.4}, "Si 3p": {"electrons_per_atom": 3.3, "centre_eV": -2.79, "lower_mark_eV": -4.7, "upper_mark_eV": -1.2}}, "states_at_the_fermi_level_per_eV_per_atom": 0.53, "mean_states_per_eV_per_atom_in_ranges_from_the_fermi_level": {"−1.5 to 0 eV": 0.5, "−0.3 to 0 eV": 0.28, "0 to 0.3 eV": 0.75, "0 to 1.5 eV": 0.97}, "shares_at_the_fermi_level_percent": {"Mn 3d": 38, "La 5d": 24, "Y 4d": 19, "Si 3p": 5, "La 4f": 2, "the rest": 12}, "states_at_the_fermi_level_per_eV_per_atom_of_its_element": {"La 5d": 0.79, "La 4f": 0.076, "Y 4d": 0.6, "Mn 3d": 0.6, "Si 3p": 0.08}}, "ground_state": {"method": "r²SCAN", "program": "our DFT code", "energy_above_hull_meV_per_atom": 18, "magnetic_order": "antiferromagnetic"}, "notes_on_the_results": {"notes": ["Within 1.5 eV of the Fermi level the density of states, per eV and atom and averaged over about 0.1 eV, is highest (1.36) at +1.40 eV. Within 1.5 eV of the Fermi level it is lowest (0.26) at −0.20 eV."]}, "run_times": {"this_property": ["Our DFT code, r²SCAN single point with density of states (12 atoms, 243 k-points, 1,280-point k-mesh for the density of states, spin-polarised): 32 s on 16 vCPUs (AMD EPYC)."]}}